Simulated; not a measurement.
{"formula": "Mg3AuAl3Ge2", "space_group": "P-62m", "property": "orbital make-up of the electronic states", "method": {"name": "r²SCAN, with Löwdin's projections of the states", "program": "our DFT code", "known_error": "In our tests on 61 crystals, our DFT code and VASP agreed within 0.05 eV on a centre and 1 point on a share nine times in ten, but another choice of orbitals often changes a share by 10 to 60% of itself, and typically moves a centre by 0.1 eV, or by 0.3 for an early metal's d and 0.7 for a metal's p."}, "notes": ["Our DFT code projects the states on free atoms' orbitals, made orthogonal by Löwdin's method, and our own script averages over energy, so counts and shares are approximate.", "A shell's centre is the mean energy of the middle 80% of its filled states, over all its element's atoms, and its marks are the means around their 10% and 90% points. Its count includes its share of the bonds, so a formally empty shell has one too.", "Energies are from the Fermi level, and states are counted down to −12 eV, or −17 for Al 3p, Ge 4s and Ge 4p. A shell may have gaps between its marks, so its centre is a mean and needn't be a level. Weight in a distant band can pull a mark far out, and the centre too.", "Densities of states are of both spins, and are converged to about 5%, except beside narrow peaks and in dips. Those at the Fermi level are averaged over about 0.1 eV, so beside a steep edge they take in its tail.", "These states are calculated without spin–orbit coupling, which would split Au 5d."], "caution": "Some of these results are doubtful; see the notes after them.", "values": {"filled_shells": {"Au 5d": {"electrons_per_atom": 9.5, "centre_eV": -6.57, "lower_mark_eV": -7.3, "upper_mark_eV": -5.3}, "Al 3p": {"electrons_per_atom": 2.5, "centre_eV": -4.56, "lower_mark_eV": -9.6, "upper_mark_eV": -1.2}, "Ge 4s": {"electrons_per_atom": 1.4, "centre_eV": -9.24, "lower_mark_eV": -11.2, "upper_mark_eV": -4.1}, "Ge 4p": {"electrons_per_atom": 3.8, "centre_eV": -3.43, "lower_mark_eV": -6.6, "upper_mark_eV": -1.1}}, "states_at_the_fermi_level_per_eV_per_atom": 0.21, "mean_states_per_eV_per_atom_in_ranges_from_the_fermi_level": {"−1.5 to 0 eV": 0.24, "−0.3 to 0 eV": 0.13, "0 to 0.3 eV": 0.31, "0 to 1.5 eV": 0.32}, "shares_at_the_fermi_level_percent": {"Al 3p": 27, "Ge 4p": 16, "Au 5d": 4, "Ge 4s": 4, "the rest": 50}, "states_at_the_fermi_level_per_eV_per_atom_of_its_element": {"Au 5d": 0.079, "Al 3p": 0.17, "Ge 4s": 0.033, "Ge 4p": 0.15}}, "structure": {"cell": {"a": 6.725, "c": 4.113}, "sites": [["Mg", "3f", 0.4085, 0, 0], ["Au", "1a", 0, 0, 0], ["Al", "3g", 0.7531, 0, 0.5], ["Ge", "2d", "1/3", "2/3", 0.5]], "relaxed_in": "r²SCAN", "starting_structure": "a calculated one from the Alexandria database"}, "ground_state": {"method": "r²SCAN", "program": "our DFT code", "energy_above_hull_meV_per_atom": 32, "magnetic_order": "none"}, "notes_on_the_results": {"notes": ["Within 1.5 eV of the Fermi level the density of states, per eV and atom and averaged over about 0.1 eV, is highest (0.44) at +0.95 eV. Within 1.5 eV of the Fermi level it is lowest (0.11) at −0.30 eV.", "The rest of the states lies in shells that aren't named, such as most elements' outer s, or in no orbital, as between the atoms. At the Fermi level it is so large that the named shells are a poor description. Most metals' empty p shells aren't projected on, so their neighbours' counts and shares take in part of that weight."]}, "run_times": {"this_property": ["Our DFT code, r²SCAN single point with density of states (9 atoms, 324 k-points, 1,936-point k-mesh for the density of states): 44 s on 4 vCPUs (AMD EPYC)."]}}